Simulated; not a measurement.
{"formula": "TaCoIrZn", "space_group": "F-43m", "property": "magnetocrystalline anisotropy and orbital moments", "method": {"name": "r²SCAN with spin–orbit coupling, in the projected form, by second variation, summed by tetrahedra", "program": "dft", "known_error": "On 20 ferromagnetic metals in our tests, given their measured structures and orders, it had the measured easy direction for 16 and the anisotropy constant within a factor of two for 10, but another order can reverse its sign. r²SCAN has no unique form for spins that can tilt. On 60 random magnets with small cells, in the DFT code but with smearing, older PAW data and coarser k-meshes, the spin–orbit part in its multicollinear form, which we trust less, differed from the projected form's by a median of 21%, and had the other sign for 6. In the projected form, second variation came within 10% of self-consistent runs for 56 of the 58 of those that had both."}, "notes": ["With so heavy an element, second variation can be a third off a self-consistent result.", "The anisotropy is for 0 K, and includes the dipolar energy. We haven't tested the orbital moments against measurements."], "caution": "The crystal's structure or ground state is in some doubt; see the notes after the results.", "structure": {"cell": {"a": 6.087}, "sites": [["Ta", "4a", 0, 0, 0], ["Co", "4c", 0.25, 0.25, 0.25], ["Ir", "4d", 0.75, 0.75, 0.75], ["Zn", "4b", 0.5, 0.5, 0.5]], "relaxed_in": "r²SCAN", "starting_structure": "a calculated one from the Alexandria database"}, "values": {"anisotropy_constant_MJ_per_m3": -3.47, "anisotropy_energy_meV_per_magnetic_atom": -1.2, "easy_plane_at_right_angles_to": "b", "direction_is_clear_of_the_k_point_error": true, "orbital_moments_μB": {"spins along b": {"Co": 0.06, "Ir": 0.031}, "spins along a": {"Co": 0.052, "Ir": 0.012}}}, "ground_state": {"method": "r²SCAN", "program": "dft", "energy_above_hull_meV_per_atom": 0, "magnetic_order": "antiferromagnetic"}, "notes_on_the_results": {"notes": ["In the calculated order, spins are opposed in 2/3 of the Co–Co pairs at 4.30 Å and in none at 6.08 Å. The real crystal's pattern can be another.", "Spin–orbit coupling is added to the collinear state by second variation. In r²SCAN the spin moments within atomic spheres are Co ±1.53, Ir ±0.11 μB.", "The spins lie in the plane at right angles to b. Along b they cost 1.22 meV per magnetic atom more, so K = −3.47 MJ/m³, to within about 0.12 from the k-points and how they are summed.", "In meV per magnetic atom, the energy along a less that along b is made of −1.24 from spin–orbit coupling in second variation with smearing, +0.03 from removing the smearing and −0.01 from the dipolar fields between the atoms (without a sample's shape). Half the change in each element's spin–orbit energy is Ta −0.65, Co +0.14, Ir −0.59, Zn +0.03. That splits what two elements cause together equally between them, and would add up to the first part if second order were exact.", "Orbital moments are means over a site's atoms, projected on orthogonalised (Löwdin) atomic orbitals, in second variation, and positive where parallel to the atom's spin.", "The dipolar part is summed over the spin density of the run without spin–orbit coupling. It leaves out each atom's field on itself, taking an atom to be all the points that lie nearest to it.", "In its projected form, r²SCAN sees the spin density only along the direction that is being tested, so a tilt of the spins away from that direction has no exchange field.", "The finest k-mesh has 3,456 points. The directions' energies are summed on it by tetrahedra, which have no smearing but converge more slowly with the k-mesh. The density, the spin and orbital moments and the elements' shares have a Gaussian smearing of 0.1 eV. The PAW data and the cutoff, of 627 eV, are the defaults of the DFT code.", "The remaining notes are on the crystal's structure and ground state.", "The crystal's relaxation moved far from the starting structure.", "The crystal's relaxation began in space group I-4m2 with 4 atoms in the primitive cell, and ended within 0.03 Å of the higher symmetry of space group F-43m.", "Only some starts reach its moments, and DFT often gives such a metal moments that the real one lacks, so this one's may not be real."]}, "run_times": {"this_property": ["r²SCAN single point (8 atoms, 432 k-points, spin-polarised): 3.5 min on 4 vCPUs (Intel Xeon).", "NumPy and SciPy, dipolar sum over the spin density: 12 s on 4 vCPUs (Intel Xeon).", "r²SCAN single point with force-theorem magnetic anisotropy, continued from the converged state (8 atoms, 432 k-points, 3,456-point k-mesh for the non-self-consistent bands, spin-polarised): 32 min on 4 vCPUs (Intel Xeon).", "Together these used 2.4 vCPU-hours."]}}